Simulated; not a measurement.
{"formula": "Rb3NaCe3Se8", "space_group": "R-3m", "property": "band gap", "method": {"name": "HSE06, without phonons or spin–orbit coupling, but for the values that name the coupling", "program": "dft", "known_error": "In our three tests on gaps that end in an empty f level, HSE06 without spin–orbit coupling lay 0 to 1.1 eV above the measured optical gap."}, "notes": ["The change that spin–orbit coupling makes to the gap is from HSE06 made self-consistent with it.", "Coordinates of k are in the reciprocal axes of the conventional cell.", "The remaining notes are on the crystal's structure and ground state.", "r²SCAN leaves the 4f electron of trivalent Ce at the Fermi level, which can make an insulator a metal. A partly filled 4f shell has several states in r²SCAN, and a calculation can end in one that is up to 0.1 eV per atom above the lowest."], "caution": "The crystal's structure or ground state is in some doubt; see the notes after the results.", "values": {"band_gap_eV": 1.55, "gap_type": "indirect", "valence_top_at": "zone-boundary point k = (0, 0.5, 1)", "conduction_bottom_at": "zone-boundary point k = (0, 0, 1.5)", "least_direct_gap_eV": 1.62, "least_direct_gap_at": "zone-boundary point k = (0, 0.5, 1)", "band_gap_with_spin_orbit_eV": 1.47, "least_direct_gap_with_spin_orbit_eV": 1.51}, "structure": {"cell": {"a": 8.516, "c": 23.52}, "sites": [["Rb", "9d", 0.5, 0, 0.5], ["Na", "3a", 0, 0, 0], ["Ce", "9e", 0.5, 0, 0], ["Se", "6c", 0, 0, 0.2664], ["Se", "18h", 0.1563, 0.8437, 0.6018]], "relaxed_in": "r²SCAN+rVV10", "starting_structure": "a calculated one from the Alexandria database"}, "ground_state": {"method": "r²SCAN+rVV10", "program": "dft", "energy_above_hull_meV_per_atom": 73, "band_gap_eV": 0.83, "magnetic_order": "none"}, "notes_on_the_results": {"notes": ["The remaining notes are on the crystal's structure and ground state.", "Its Ce comes out tetravalent, with no moment, which is doubtful in a compound without N, O, F or Cl: in our tests Ce was trivalent in all 30 such compounds that had a gap and a measured structure, though most of their formulas ask for that. So the real crystal, if it exists, may have moments on Ce, and then a narrower gap or none, whatever the method's usual error."]}, "run_times": {"this_property": ["HSE06 single point with band energies, 2 runs (15 atoms, bands at 2 k-points): 1.7 min (16 k-points) and 5.9 min (50 k-points) on 16 vCPUs (Intel Xeon).", "r²SCAN+SOC single point with band energies (15 atoms, 3×3×3 k-mesh, with a search for the band edges over many further k-points): 16 s on 16 vCPUs (Intel Xeon).", "HSE06+SOC single point with band energies (15 atoms, 16 k-points, bands at 1 k-point): 5.7 min on 32 vCPUs (Intel Xeon).", "r²SCAN single point, 2 runs (15 atoms): 11 s (25 k-points) and 32 s (108 k-points) on 4 vCPUs (Intel Xeon).", "r²SCAN single point with band energies, 3 runs (15 atoms, 4×4×4 k-mesh): from 15 s (bands at 27 k-points) to 30 s (bands at 49 k-points) on 16 vCPUs (Intel Xeon), summing to 60 s.", "Together these used 5.4 vCPU-hours."]}}